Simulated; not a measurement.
{"formula": "InAlAs2", "space_group": "P-4m2", "property": "refractive index and optical absorption", "method": {"name": "r²SCAN+rVV10 by independent particles, moved to HSE06's gap, without excitons, local fields, phonons or spin–orbit coupling", "program": "dft", "known_error": "In our tests on 54 crystals with direct gaps over 1.2 eV, it missed the refractive index measured below the gap by 3% on average, while Abbe numbers were about a quarter too high, and absorption near the edge was often only half the measured."}, "notes": ["The onsets share the error of HSE06's gap. In our tests on 150 semiconductors to which it gave 1 to 4 eV, HSE06 missed the measured gap by 0.3 eV on average, and was up to about 1 eV too narrow in ionic ones.", "The remaining notes are on the crystal's structure and ground state.", "The gap in r²SCAN+rVV10 is typically 20 to 30% too narrow, by our tests."], "caution": "Some of these results are doubtful; see the notes after them.", "structure": {"cell": {"a": 4.144, "c": 5.875}, "sites": [["In", "1a", 0, 0, 0], ["Al", "1c", 0.5, 0.5, 0.5], ["As", "2g", 0, 0.5, 0.2714]], "relaxed_in": "r²SCAN+rVV10", "starting_structure": "a calculated one, made by putting other elements into a structure from the Materials Project or the Crystallography Open Database and relaxing it with the learned potential PET-OMat"}, "values": {"refractive_index_at_long_wavelengths": 3.07, "electronic_permittivity": 9.42, "refractive_index_at_589_nm": 3.5, "refractive_index_at_589_nm_by_polarisation": {"across c": 3.48, "along c": 3.56}, "birefringence_at_long_wavelengths": 0.013, "birefringence_at_589_nm": 0.085, "abbe_number": null, "onset_of_direct_absorption_at_1_per_μm_eV": 1.6, "onset_above_band_gap_eV": 0.07, "onset_of_direct_absorption_at_10_per_μm_eV": 2.7, "direct_absorption_at_589_nm_per_μm": 3.9, "efficiency_of_an_ideal_solar_cell_0.5_μm_thick_by_direct_absorption_percent": 28.1}, "ground_state": {"method": "r²SCAN+rVV10", "program": "dft", "energy_above_hull_meV_per_atom": 12, "magnetic_order": "none"}, "notes_on_the_results": {"notes": ["Every transition is moved up by 0.30 eV, which makes the least direct gap 1.53 eV, as in HSE06. That is also its band gap.", "The transition across r²SCAN+rVV10's least direct gap, at Γ, is allowed: its Kane energy 2|p|²/m is 10.35 eV, as a mean over polarisations (16 across c and 0.00 along c). That is summed over the 2 transitions within about 0.03 eV of the lowest.", "Some polarisation reaches 1 per μm at 1.57 eV, and at 1.87 eV all of them do, a spread of 0.29 eV. By axis, it is first reached at 1.57 eV across c and 1.87 eV along c.", "Up to 9 eV, the mean ε₂, smoothed, has a peak of 24 at 4.7 eV.", "Light of 589 nm lies above the direct gap, so the index there is the real part of a complex one, which we haven't tested and which can change fast with the wavelength. The mean index rises by 0.3582 from 656 to 486 nm, for an Abbe number of 7.0, which doesn't count, since the crystal absorbs at or near those wavelengths.", "Sunlight (AM1.5G) offers 27.8 mA/cm² above the band gap of 1.53 eV, of which a film 500 nm thick on a mirror, with no reflection at its front, absorbs 24.7. With only the radiative loss of a perfect absorber with that gap, a film's efficiency would be 28.1%.", "Spin–orbit coupling, which is left out, narrows the band gap by 0.10 eV, and may move the onsets by as much.", "The remaining notes are on the crystal's structure and ground state.", "Another structure of this formula, one from Alexandria in space group I-42d, lies 12 meV per atom below the crystal."]}, "run_times": {"this_property": ["HSE06 single point with band energies (4 atoms, 245 k-points, bands at 4 k-points): 21 s on 16 vCPUs (AMD EPYC).", "r²SCAN+rVV10 single point with independent-particle optics, 2 runs (4 atoms, 150 k-points): 6 s (1 k-point for the optics, 7 empty bands) and 18 s (20 empty bands) on 4 vCPUs (AMD EPYC).", "Together these used 7.2 vCPU-minutes."]}}